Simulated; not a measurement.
{"formula": "ZnCo2S4", "space_group": "Fd-3m", "property": "electronic permittivity and Born charges", "method": {"name": "HSE06 perturbation theory, with the ions held, on the structure from r²SCAN", "program": "dft", "known_error": "In our tests of HSE06 on 19 crystals without moments, the electronic permittivity was typically 2% from the measured one, and at worst 35% too low."}, "notes": ["The indices and the reflectance, at normal incidence, hold well below the gap and above the vibrations, and the polarisability is by Clausius and Mossotti's relation.", "Tensors have x along a and y in the plane of a and b, and a Born tensor is that of the atom at its site's listed position, with a row for each direction of the field.", "The structure's stability wasn't tested in HSE06."], "caution": "Some of these results are doubtful; see the notes after them.", "structure": {"origin_choice": 2, "cell": {"a": 9.582}, "sites": [["Zn", "8a", 0.125, 0.125, 0.125], ["Co", "16d", 0.5, 0.5, 0.5], ["S", "32e", 0.2647, 0.2647, 0.2647]], "relaxed_in": "r²SCAN", "starting_structure": "a calculated one from the Materials Project"}, "values": {"electronic_permittivity": 9.2, "refractive_index": 3.03, "principal_refractive_indices": [3.033, 3.033, 3.033], "birefringence": 0.0, "reflectance_below_the_gap": 0.254, "electronic_polarisability_Å3_per_formula_unit": 19.2, "electronic_permittivity_tensor": [[9.2, 0, 0], [0, 9.2, 0], [0, 0, 9.2]], "born_charges_e": [{"site": "Zn", "mean": 1.84}, {"site": "Co", "mean": 0.75, "tensor": [[0.75, 0.63, 0.63], [0.63, 0.75, 0.63], [0.63, 0.63, 0.75]]}, {"site": "S", "mean": -0.83, "tensor": [[-0.83, 0.07, 0.07], [0.07, -0.83, 0.07], [0.07, 0.07, -0.83]]}]}, "ground_state": {"method": "r²SCAN", "program": "dft", "energy_above_hull_meV_per_atom": 5, "magnetic_order": "none"}, "notes_on_the_results": {"notes": ["Where the gap without exact exchange is narrow or closed, as it is here, HSE06's electronic permittivity can be far off.", "The remaining notes are on the crystal's structure and ground state.", "At its size, the gap in r²SCAN is typically 20 to 40% too narrow, by our tests, and can be under half the real one."]}, "run_times": {"this_property": ["HSE06 single point (14 atoms, 4×4×4 k-mesh): 33 s on 16 vCPUs (Intel Xeon).", "HSE06 DFPT permittivity and Born charges with their ground state (14 atoms, 4×4×4 k-mesh, further k-points of its own for the field's response): 66 s on 32 vCPUs (Intel Xeon).", "Together these used 44 vCPU-minutes."]}}